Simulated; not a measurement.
{"formula": "Zr5TiZn3", "space_group": "P6_3/mcm", "property": "electric field gradients and quadrupole couplings", "method": {"name": "r²SCAN", "program": "dft", "known_error": "In our tests on 74 crystals, none a known magnet or with a U, 83 quadrupole couplings lay typically 10% from the measured ones, but small ones can be far off, and in four salts with nearly degenerate d orbitals Fe's Mössbauer splittings were mostly 1.6 to 3 times too large."}, "notes": ["The gradients are for atoms at rest. Vzz is the tensor's principal value of largest size. A coupling is the size of eQVzz/h, for the isotope's tabulated quadrupole moment Q (Stone, IAEA, INDC(NDS)-0833, 2021). A site's number counts its element's sites in the structure's order.", "The remaining notes are on the crystal's structure and ground state.", "r²SCAN can give a metal moments that are too large, or that the real one lacks, and can choose the wrong order."], "caution": "Some of these results are doubtful; see the notes after them.", "structure": {"cell": {"a": 8.292, "c": 5.916}, "sites": [["Zr", "4d", "1/3", "2/3", 0], ["Zr", "6g", 0.3198, 0, 0.25], ["Ti", "2b", 0, 0, 0], ["Zn", "6g", 0.6605, 0, 0.25]], "relaxed_in": "r²SCAN", "starting_structure": "a calculated one from the Alexandria database"}, "values": {"sites": {"Zr1": {"Vzz_1e21_V_per_m2": 1.38, "asymmetry": 0.0, "isotope": "91Zr", "quadrupole_coupling_size_MHz": 5.89, "highest_NQR_line_MHz": 1.77}, "Zr2": {"Vzz_1e21_V_per_m2": -3.22, "asymmetry": 0.2, "isotope": "91Zr", "quadrupole_coupling_size_MHz": 13.7, "highest_NQR_line_MHz": 4.08}, "Ti": {"Vzz_1e21_V_per_m2": -1.02, "asymmetry": 0.0, "isotope": "49Ti", "quadrupole_coupling_size_MHz": 6.07, "highest_NQR_line_MHz": 1.3}, "Zn": {"Vzz_1e21_V_per_m2": 0.93, "asymmetry": 0.76, "Vzz_axis": "at right angles to c (towards a neighbouring Zr)", "isotope": "67Zn", "quadrupole_coupling_size_MHz": 2.73, "highest_NQR_line_MHz": 0.753}}}, "ground_state": {"method": "r²SCAN", "program": "dft", "energy_above_hull_meV_per_atom": 41, "magnetic_order": "antiferromagnetic"}, "notes_on_the_results": {"notes": ["At Zr1, Zr2 and Ti, a coarser mesh of k-points may change the gradient by up to a quarter, or by 0.04 × 10²¹ V/m² where it is small.", "The gradients are those of the magnetic state, whose order, uneven filling of the orbitals or slight distortion can give a site a gradient or an asymmetry that the structure's symmetry forbids. Where it makes a site's atoms differ, the largest is given. Vzz runs from +1.02 to +1.38 at Zr1. An NQR line leaves out the hyperfine field of that order, which would split it."]}, "run_times": {"this_property": ["r²SCAN single point with electric field gradients, 2 runs (18 atoms, spin-polarised): 4.4 min (324 k-points) and 5.7 min (704 k-points) on 16 vCPUs (Intel Xeon)."]}}